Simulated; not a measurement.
{"formula": "MnTiO3", "space_group": "R3c", "property": "altermagnetism and spin splitting", "method": {"name": "r²SCAN+U (U = 1.7 eV on Mn and 1.4 eV on Ti)", "program": "dft", "known_error": "Its classing of a given order agreed with a second analysis for all 137 antiferromagnets in our tests, and r²SCAN overstated the largest splitting by 40% in the one metal that we set against photoemission (Yang et al., arXiv:2405.12575)."}, "notes": ["In the calculated order, spins are opposed in all of the Mn–Mn pairs at 3.78 Å and in none at 5.20 Å. The real crystal's pattern can be another.", "A mean splitting is over a k-mesh with points where symmetry allows no splitting, which in our tests made it typically 5% too low, and can hide most of a small one.", "The search can miss an order that alternates from cell to cell, which would be no altermagnet. In our tests on 166 altermagnets that such a search had put below all other sorts of order, a missed one cut that lead by over 25% in a quarter of them, and lay below the altermagnet in two.", "The remaining notes are on the crystal's structure and ground state.", "The measured crystal that matches it was made under high pressure, and may be only metastable at normal pressure.", "A real form can lie above another if it is made at high pressure or temperature. DFT can also misrank two forms, as r²SCAN puts rutile above anatase, and hcp Co above bcc.", "In our tests on oxides of divalent Mn or Ni, the gap in r²SCAN with a U was mostly too narrow, by up to 1.8 eV.", "r²SCAN+U can choose the wrong magnetic order, or give one to a crystal that really has none."], "caution": "The crystal's structure or ground state is in some doubt; see the notes after the results.", "values": {"is_altermagnet": true, "largest_spin_moment_within_a_sphere_μB": 4.16, "wave_type": "g", "mean_splitting_in_the_top_1_eV_of_filled_states_eV": 0.015, "mean_splitting_in_the_bottom_1_eV_of_empty_states_eV": 0.014, "largest_splitting_in_those_filled_states_eV": 0.077, "is_clearly_below_other_sorts_of_order": true, "best_other_order_less_best_altermagnet_meV_per_magnetic_atom": 1.1}, "measured": ["Measured: ordered moment 3.9 μB (for Mn, 2 K, neutron diffraction).", "Measured: ordered moment 3.9 μB (for Mn, at 2 K, by neutron diffraction)."], "structure": {"cell": {"a": 5.203, "c": 13.777}, "sites": [["Mn", "6a", 0, 0, 0], ["Ti", "6a", 0, 0, 0.2219], ["O", "18b", 0.0568, 0.342, 0.2851]], "relaxed_in": "r²SCAN+U (U = 1.7 eV on Mn and 1.4 eV on Ti)", "starting_structure": "a measured one from the Crystallography Open Database"}, "ground_state": {"method": "r²SCAN+U", "program": "dft", "energy_above_hull_meV_per_atom": 37, "magnetic_order": "antiferromagnetic"}, "notes_on_the_results": {"notes": ["It is an altermagnet, of g-wave type. No translation or inversion takes one spin's atoms to the other's, but a glide reflection does. So the two spins' bands are split, with a sign that changes across four surfaces through Γ. Of the orders that were searched, the best that isn't an altermagnet lies 1.1 meV per Mn higher. That compares the best order of each sort on the structure and k-points of the search's rougher runs, and so leaves out what each gains by relaxing.", "The splittings leave out spin–orbit coupling, and are between each band and the same band of the other spin at its k-point. The largest splitting found in the top 1 eV of the filled states is 0.077 eV, between −0.28 and −0.21 eV from the valence top, at a point near k = (0.25, 0.13, 0.71). Bands are paired in order of energy, which understates a splitting where they cross. Here k is in the reciprocal axes of the conventional cell.", "The remaining notes are on the crystal's structure and ground state.", "The crystal lies 37 meV per atom above another structure of this formula, a measured one (COD 9007384) in space group R-3."]}}